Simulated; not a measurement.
{"formula": "HoRh", "space_group": "Pm-3m", "property": "magnetic order and moments", "units": {"net spin moment": "μB per formula unit", "spin moment of Rh": "μB"}, "notes": ["An atom's calculated moment is the spin within a sphere whose radius is about 0.4 of its shortest bond. That isn't what is measured: in an ionic crystal it leaves out part of the ion's spin, a tenth in one test. So no difference from a measured moment is worked out.", "The measured volume is a single paper's, mostly at room temperature, and other papers' can differ from it by 1 or 2%.", "A ground state's magnetic order is among collinear orders.", "A ground state's net spin moment is of the spins alone.", "A ground state's spin moment of Rh is of the spin within an atomic sphere.", "A hybrid's magnetic order is among a few collinear orders from r²SCAN's search.", "The starting structure is a measured one from the Crystallography Open Database, with 2 atoms in the primitive cell.", "Our PAW files hold the 4f electrons of Ho in the core, as those of a trivalent ion, so its 4f moments and levels are left out unless a method treats that shell by name.", "Each ground state has the lowest of a few collinear magnetic orders, which needn't be the real crystal's.", "A method without structure_from relaxed the crystal itself. Its time sums all of its runs on this crystal, with any search of magnetic orders. A method with structure_from starts from that ground state, whose runs its time leaves out, and so does one with relaxed_again_from, which then relaxes the crystal by its own method. Runs on elements and free atoms, which many crystals share, are mostly left out too. Machines differ, so like runs' times can differ severalfold. K-points are counted before symmetry."], "calculated": {"the local density approximation": [{"method": "LDA", "program": "our DFT code", "values": {"magnetic order": "none", "net spin moment": 0.0, "spin moment of Rh": 0.0}, "volume_above_measured_percent": -5.1, "vCPU_hours": 0.023, "longest_run": "Our DFT code, LDA relaxation (2 atoms, 5,488 k-points, 2 steps): 7 s on 4 vCPUs (Intel Xeon)"}], "GGAs": [{"method": "AM05", "program": "VASP 6.6.1", "values": {"magnetic order": "none", "net spin moment": 0.0, "spin moment of Rh": 0.0}, "volume_above_measured_percent": -1.9}, {"method": "BLYP", "program": "our DFT code", "values": {"magnetic order": "none", "net spin moment": 0.0, "spin moment of Rh": 0.0}, "volume_above_measured_percent": 7.6, "vCPU_hours": 0.03, "longest_run": "Our DFT code, BLYP relaxation (2 atoms, 2,916 k-points, 8 steps): 9 s on 4 vCPUs (AMD EPYC)"}, {"method": "PBE", "program": "VASP 6.6.1", "values": {"magnetic order": "none", "net spin moment": 0.0, "spin moment of Rh": 0.0}, "volume_above_measured_percent": 2.9}, {"method": "PBE", "program": "our DFT code", "values": {"magnetic order": "none", "net spin moment": 0.0, "spin moment of Rh": 0.0}, "volume_above_measured_percent": 2.9, "vCPU_hours": 0.027, "longest_run": "Our DFT code, PBE relaxation (2 atoms, 5,324 k-points, 4 steps): 10 s on 4 vCPUs (Intel Xeon)"}, {"method": "PBEsol", "program": "our DFT code", "values": {"magnetic order": "none", "net spin moment": 0.0, "spin moment of Rh": 0.0}, "volume_above_measured_percent": -2.0, "vCPU_hours": 0.028, "longest_run": "Our DFT code, PBEsol relaxation (2 atoms, 2,916 k-points, 7 steps): 7 s on 4 vCPUs (AMD EPYC)"}, {"method": "PBEsol", "program": "VASP 6.6.1", "values": {"magnetic order": "none", "net spin moment": 0.0, "spin moment of Rh": 0.0}, "volume_above_measured_percent": -1.9}, {"method": "revPBE", "program": "our DFT code", "values": {"magnetic order": "none", "net spin moment": 0.0, "spin moment of Rh": 0.0}, "volume_above_measured_percent": 5.0, "vCPU_hours": 0.026, "longest_run": "Our DFT code, revPBE relaxation (2 atoms, 5,324 k-points, 4 steps): 7 s on 4 vCPUs (AMD EPYC)"}, {"method": "RPBE", "program": "our DFT code", "values": {"magnetic order": "none", "net spin moment": 0.0, "spin moment of Rh": 0.0}, "volume_above_measured_percent": 5.8, "vCPU_hours": 0.027, "longest_run": "Our DFT code, RPBE relaxation (2 atoms, 2,916 k-points, 5 steps): 6 s on 4 vCPUs (AMD EPYC)"}], "GGAs with dispersion forces": [{"method": "BEEF-vdW", "program": "VASP 6.6.1", "values": {"magnetic order": "none", "net spin moment": 0.0, "spin moment of Rh": 0.0}, "volume_above_measured_percent": 4.1}, {"method": "optB86b-vdW", "program": "VASP 6.6.1", "values": {"magnetic order": "none", "net spin moment": 0.0, "spin moment of Rh": 0.0}, "volume_above_measured_percent": 0.0}, {"method": "optB88-vdW", "program": "VASP 6.6.1", "values": {"magnetic order": "none", "net spin moment": 0.0, "spin moment of Rh": 0.0}, "volume_above_measured_percent": 1.7}, {"method": "PBE+D3", "program": "our DFT code", "values": {"magnetic order": "none", "net spin moment": 0.0, "spin moment of Rh": 0.0}, "volume_above_measured_percent": -0.8, "vCPU_hours": 0.027, "longest_run": "Our DFT code, PBE+D3 relaxation (2 atoms, 5,488 k-points, 4 steps): 8 s on 4 vCPUs (AMD EPYC)"}, {"method": "rev-vdW-DF2", "program": "VASP 6.6.1", "values": {"magnetic order": "none", "net spin moment": 0.0, "spin moment of Rh": 0.0}, "volume_above_measured_percent": 0.2}, {"method": "revPBE+D3", "program": "our DFT code", "values": {"magnetic order": "none", "net spin moment": 0.0, "spin moment of Rh": 0.0}, "volume_above_measured_percent": -2.0, "vCPU_hours": 0.033, "longest_run": "Our DFT code, revPBE+D3 relaxation (2 atoms, 5,488 k-points, 4 steps): 11 s on 4 vCPUs (Intel Xeon)"}, {"method": "rVV10", "program": "VASP 6.6.1", "values": {"magnetic order": "none", "net spin moment": 0.0, "spin moment of Rh": 0.0}, "volume_above_measured_percent": 5.0}, {"method": "vdW-DF-cx", "program": "VASP 6.6.1", "values": {"magnetic order": "none", "net spin moment": 0.0, "spin moment of Rh": 0.0}, "volume_above_measured_percent": -1.5}, {"method": "vdW-DF2", "program": "VASP 6.6.1", "values": {"magnetic order": "none", "net spin moment": 0.0, "spin moment of Rh": 0.0}, "volume_above_measured_percent": 10.6}, {"method": "vdW-DF3-opt2", "program": "VASP 6.6.1", "values": {"magnetic order": "none", "net spin moment": 0.0, "spin moment of Rh": 0.0}, "volume_above_measured_percent": -0.2}], "meta-GGAs": [{"method": "LAK", "program": "VASP 6.6.1", "values": {"magnetic order": "none", "net spin moment": 0.0, "spin moment of Rh": 0.0}, "volume_above_measured_percent": 5.9}, {"method": "MS2", "program": "VASP 6.6.1", "values": {"magnetic order": "none", "net spin moment": 0.0, "spin moment of Rh": 0.0}, "volume_above_measured_percent": -1.2}, {"method": "OFR2", "program": "VASP 6.6.1", "values": {"magnetic order": "none", "net spin moment": 0.0, "spin moment of Rh": 0.0}, "volume_above_measured_percent": -1.1}, {"method": "revTPSS", "program": "VASP 6.6.1", "values": {"magnetic order": "none", "net spin moment": 0.0, "spin moment of Rh": 0.0}, "volume_above_measured_percent": -1.1}, {"method": "r²SCAN", "program": "our DFT code", "values": {"magnetic order": "none", "net spin moment": 0.0, "spin moment of Rh": 0.0}, "volume_above_measured_percent": 0.3, "vCPU_hours": 0.1, "longest_run": "Our DFT code, r²SCAN relaxation (2 atoms, 2,916 k-points, spin-polarised, 5 steps): 40 s on 4 vCPUs (Intel Xeon)"}, {"method": "r²SCAN", "program": "VASP 6.6.1", "values": {"magnetic order": "none", "net spin moment": 0.0, "spin moment of Rh": 0.0}, "volume_above_measured_percent": 0.8}, {"method": "r²SCAN+D3", "program": "our DFT code", "values": {"magnetic order": "none", "net spin moment": 0.0, "spin moment of Rh": 0.0}, "volume_above_measured_percent": -1.3, "vCPU_hours": 0.081, "longest_run": "Our DFT code, r²SCAN+D3 relaxation (2 atoms, 2,916 k-points, spin-polarised, 5 steps): 26 s on 4 vCPUs (AMD EPYC)"}, {"method": "r²SCAN+D4", "program": "our DFT code", "values": {"magnetic order": "none", "net spin moment": 0.0, "spin moment of Rh": 0.0}, "volume_above_measured_percent": -0.6, "vCPU_hours": 0.1, "longest_run": "Our DFT code, r²SCAN+D4 relaxation (2 atoms, 2,916 k-points, spin-polarised, 5 steps): 43 s on 4 vCPUs (Intel Xeon)"}, {"method": "r²SCAN+rVV10", "program": "our DFT code", "values": {"magnetic order": "none", "net spin moment": 0.0, "spin moment of Rh": 0.0}, "volume_above_measured_percent": -1.1, "vCPU_hours": 0.12, "longest_run": "Our DFT code, r²SCAN+rVV10 relaxation (2 atoms, 2,916 k-points, spin-polarised, 5 steps): 30 s on 4 vCPUs (AMD EPYC)"}, {"method": "SCAN", "program": "VASP 6.6.1", "values": {"magnetic order": "none", "net spin moment": 0.0, "spin moment of Rh": 0.0}, "volume_above_measured_percent": -1.3}], "hybrid functionals": [{"method": "B3LYP", "program": "our DFT code", "values": {"magnetic order": "none", "net spin moment": 0.0, "spin moment of Rh": 0.0}, "volume_above_measured_percent": 4.6, "vCPU_hours": 1.5, "longest_run": "Our DFT code, B3LYP relaxation (2 atoms, 1,024 k-points, 5 steps): 1.9 min on 16 vCPUs (AMD EPYC)"}, {"method": "HSE06", "program": "our DFT code", "values": {"magnetic order": "none", "net spin moment": 0.0, "spin moment of Rh": 0.0}, "volume_above_measured_percent": 0.5, "vCPU_hours": 1.4, "longest_run": "Our DFT code, HSE06 single point (2 atoms, 1,024 k-points, spin-polarised): 96 s on 16 vCPUs (Intel Xeon)"}, {"method": "HSE06+D3", "program": "our DFT code", "values": {"magnetic order": "none", "net spin moment": 0.0, "spin moment of Rh": 0.0}, "volume_above_measured_percent": -4.7, "vCPU_hours": 1.6, "longest_run": "Our DFT code, HSE06+D3 relaxation (2 atoms, 1,024 k-points, 5 steps): 2.1 min on 16 vCPUs (AMD EPYC)"}, {"method": "HSEsol", "program": "our DFT code", "values": {"magnetic order": "none", "net spin moment": 0.0, "spin moment of Rh": 0.0}, "volume_above_measured_percent": -2.7, "vCPU_hours": 1.3, "longest_run": "Our DFT code, HSEsol relaxation (2 atoms, 1,024 k-points, 5 steps): 98 s on 16 vCPUs (AMD EPYC)"}, {"method": "PBE0", "program": "our DFT code", "values": {"magnetic order": "none", "net spin moment": 0.0, "spin moment of Rh": 0.0}, "volume_above_measured_percent": 0.6, "vCPU_hours": 1.6, "longest_run": "Our DFT code, PBE0 relaxation (2 atoms, 1,024 k-points, 4 steps): 2.0 min on 16 vCPUs (AMD EPYC)"}, {"method": "r²SCAN0", "program": "our DFT code", "qualified_as": {"magnetic order": "its energy against the other sort of order wasn't established"}, "values": {"magnetic order": "ferromagnetic", "net spin moment": 0.15, "spin moment of Rh": 0.44}, "volume_above_measured_percent": 0.0, "vCPU_hours": 2.1, "longest_run": "Our DFT code, r²SCAN0 relaxation (2 atoms, 1,024 k-points, spin-polarised, 4 steps): 2.9 min on 16 vCPUs (AMD EPYC)"}, {"method": "r²SCANh", "program": "our DFT code", "values": {"magnetic order": "none", "net spin moment": 0.0, "spin moment of Rh": 0.0}, "volume_above_measured_percent": -0.2, "vCPU_hours": 1.4, "longest_run": "Our DFT code, r²SCANh relaxation (2 atoms, 1,024 k-points, 4 steps): 2.2 min on 16 vCPUs (Intel Xeon)"}]}, "without_a_value": [{"methods": ["HSE06 in VASP"], "why": "Our set-up doesn't run it."}, {"methods": ["r²SCAN in ABINIT"], "why": "Our set-up doesn't run it."}, {"methods": ["r²SCAN-L in VASP"], "why": "Our set-up doesn't run it."}]}